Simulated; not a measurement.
{"formula": "Ag2HgI4", "space_group": "I-4", "property": "phonon spectrum", "method": {"name": "harmonic phonons by finite displacements in r²SCAN+rVV10", "program": "The DFT code for the forces and phonopy 4.13 for the interpolation, with our own scripts for the force constants and sums", "known_error": "In our tests of r²SCAN on insulators without moments, the highest optical frequency at Γ, without any longitudinal shift, was typically 1.3% from the measured one (91 crystals) and the entropy at 298 K 1.2% (62), with nine in ten within about 6 and 4%, but one soft polar mode was 30% too low."}, "notes": ["The force constants are from frozen waves at 4 distinct wavevectors, on a superlattice that is at least 12 Å across.", "The LO–TO splitting is from Born charges and ε∞ found by perturbation theory with r²SCAN.", "The optical frequencies at Γ are without the shift of the longitudinal modes.", "The sums over the modes are given whether or not the crystal survives to each temperature, and leave out anharmonicity and thermal expansion.", "An instability between the calculated wavevectors could be missed, as could a weak one to a uniform strain.", "The Debye temperature is that of a Debye spectrum with the same mean frequency, and can lie far from the usual one, which rests on the sound waves.", "The dispersion's lines are in the reciprocal axes of the conventional cell, and run from Γ up to the wave that doubles the primitive cell. A point with * is interpolated, which is least sure for the lowest branches, and can make a real mode imaginary. At ζ = 0 the longitudinal modes have their shift for that direction.", "Wavevectors q are in the reciprocal axes of the conventional cell.", "The values leave out spin–orbit coupling.", "The remaining notes are on the crystal's structure and ground state.", "r²SCAN+rVV10 puts Cu's and Ag's filled d levels too high, so such a compound's gap is typically 1 to 2 eV too narrow, and can close.", "With spin–orbit coupling a gap in r²SCAN+rVV10 is usually too narrow, so it needn't be nearer the real one than the gap without."], "values": {"has_imaginary_modes": false, "highest_frequency_cm-1": 134, "optical_frequencies_at_gamma_cm-1": [23, 23, 30, 34, 34, 40, 82, 98, 98, 103, 105, 107, 112, 112, 118, 121, 121, 131], "highest_longitudinal_frequency_at_gamma_cm-1": 134, "frequencies_at_zone_boundary_cm-1": {"q = (1/2, 1/2, 0)": [14, 15, 18, 20, 23, 25, 34, 37, 49, 89, 90, 98, 102, 108, 108, 111, 114, 115, 121, 126, 131], "q = (0, 0, 1)": [17, 17, 22, 22, 23, 33, 34, 34, 39, 83, 95, 103, 103, 109, 111, 111, 118, 118, 118, 120, 132], "q = (1/2, 0, 1/2)": [19, 22, 25, 26, 30, 34, 36, 38, 42, 80, 92, 97, 101, 109, 111, 114, 117, 120, 124, 125, 127]}, "dispersion_cm-1": {"(ζ, 0, 0)": {"ζ = 0": [0, 0, 0, 23, 24, 30, 34, 36, 40, 82, 98, 103, 105, 105, 107, 112, 118, 119, 121, 127, 131], "ζ = 1/4*": [13, 15, 23, 25, 27, 30, 32, 35, 40, 80, 95, 101, 104, 105, 108, 114, 118, 119, 122, 127, 129], "ζ = 1/2*": [18, 21, 25, 26, 31, 33, 35, 39, 41, 80, 91, 98, 103, 108, 112, 115, 117, 120, 124, 125, 127], "ζ = 3/4*": [21, 22, 24, 26, 29, 32, 33, 35, 41, 85, 90, 100, 103, 108, 113, 114, 116, 118, 120, 124, 129], "ζ = 1": [17, 17, 22, 22, 23, 33, 34, 34, 39, 83, 95, 103, 103, 109, 111, 111, 118, 118, 118, 120, 132]}, "(ζ, ζ, 0)": {"ζ = 0": [0, 0, 0, 23, 24, 30, 34, 36, 40, 82, 98, 103, 105, 105, 107, 112, 118, 119, 121, 127, 131], "ζ = 1/8*": [8, 13, 19, 23, 27, 29, 32, 35, 40, 81, 97, 101, 104, 106, 107, 113, 118, 119, 121, 127, 130], "ζ = 1/4*": [14, 21, 24, 26, 27, 28, 32, 37, 42, 80, 95, 101, 102, 107, 108, 113, 117, 119, 121, 128, 129], "ζ = 3/8*": [15, 18, 20, 24, 26, 27, 32, 36, 47, 84, 93, 99, 102, 107, 109, 112, 114, 117, 121, 127, 131], "ζ = 1/2": [14, 15, 18, 20, 23, 25, 34, 37, 49, 89, 90, 98, 102, 108, 108, 111, 114, 115, 121, 126, 131]}, "(0, 0, ζ)": {"ζ = 0": [0, 0, 0, 23, 23, 32, 34, 34, 42, 82, 98, 98, 104, 107, 112, 112, 118, 118, 121, 121, 134], "ζ = 1/4*": [7, 7, 13, 23, 23, 31, 34, 34, 41, 82, 99, 99, 102, 108, 112, 112, 116, 120, 121, 121, 134], "ζ = 1/2*": [12, 12, 23, 23, 24, 28, 34, 34, 39, 83, 99, 100, 100, 109, 112, 112, 116, 120, 120, 121, 133], "ζ = 3/4*": [16, 16, 23, 23, 24, 32, 34, 34, 38, 83, 96, 102, 102, 109, 111, 111, 117, 119, 119, 121, 132], "ζ = 1": [17, 17, 22, 22, 23, 33, 34, 34, 39, 83, 95, 103, 103, 109, 111, 111, 118, 118, 118, 120, 132]}}, "density_of_states": {"bin_width_cm-1": 10, "percent_of_modes": [0, 7, 18, 13, 4, 0, 0, 0, 5, 8, 12, 17, 12, 2]}, "mean_frequency_cm-1": 75, "mean_frequency_by_element_cm-1": {"Ag": 68, "Hg": 59, "I": 82}, "debye_temperature_of_the_mean_frequency_K": 144, "widest_gap_cm-1": 29, "branch_groups": [{"branches": 9, "range_cm-1": [0, 50], "kinetic_energy_percent": {"I": 45, "Ag": 34, "Hg": 22}}, {"branches": 12, "range_cm-1": [79, 134], "kinetic_energy_percent": {"I": 66, "Ag": 25}}], "zero_point_energy_meV_per_atom": 13.9, "vibrational_free_energy_meV_per_atom": {"50 K": 10, "100 K": -2, "200 K": -43, "298 K": -95, "600 K": -301, "1000 K": -634}, "vibrational_entropy_J_per_K_mol_atoms": {"50 K": 16.5, "100 K": 30.1, "200 K": 46.3, "298 K": 56.1, "600 K": 73.4, "1000 K": 86.1}, "isochoric_heat_capacity_J_per_K_mol_atoms": {"50 K": 16.7, "100 K": 22.1, "200 K": 24.2, "298 K": 24.6, "600 K": 24.9, "1000 K": 24.9}, "isochoric_specific_heat_at_298_K_J_per_g_K": 0.186, "mean_on_site_force_constant_N_per_m": {"Ag": 40, "Hg": 64, "I": 63}, "rms_displacement_along_one_axis_at_298_K_Å": {"Ag": 0.239, "Hg": 0.211, "I": 0.189}, "rms_displacement_along_one_axis_at_0_K_Å": {"Ag": 0.061, "Hg": 0.05, "I": 0.05}, "rms_displacement_by_axis_at_298_K_Å": {"Ag": {"c": 0.245, "perpendicular to c": 0.236}, "Hg": {"c": 0.204, "perpendicular to c": 0.214}, "I": {"c": 0.185, "perpendicular to c": 0.191}}}, "measured": ["Measured: Debye temperature 82 K (from elastic constants, longitudinal and transverse sound velocities).", "Measured: heat capacity 47.4 cal/(mol K), or 28.3 J/(K·mol of atoms) (298 K).", "Measured: heat capacity 28.3 J/(K·mol of atoms) (298 K)."], "structure": {"cell": {"a": 6.344, "c": 12.636}, "sites": [["Ag", "2a", 0, 0, 0], ["Ag", "2c", 0, 0.5, 0.25], ["Hg", "2b", 0, 0, 0.5], ["I", "8g", 0.23, 0.2703, 0.635]], "relaxed_in": "r²SCAN+rVV10", "starting_structure": "a measured one from the Crystallography Open Database"}, "ground_state": {"method": "r²SCAN+rVV10", "program": "dft", "energy_above_hull_meV_per_atom": 5, "magnetic_order": "none"}, "notes_on_the_results": {"notes": ["The zone's boundary is listed only where a wave doubles the cell. The softest mode there has 46% of its kinetic energy on I, 35% on Ag and 19% on Hg. Ag moves furthest."]}, "run_times": {"this_property": ["r²SCAN+rVV10 single point (7 atoms, 128 k-points): 24 s on 4 vCPUs (AMD EPYC).", "r²SCAN+rVV10 single point, 50 runs: from 11 s (7 atoms, 128 k-points) to 27 s (14 atoms, 64 k-points) on 16 vCPUs (AMD EPYC), summing to 17 min.", "r²SCAN DFPT permittivity and Born charges with their ground state (7 atoms, 75 k-points, further k-points of its own for the field's response): 31 s on 16 vCPUs (AMD EPYC).", "phonopy, phonon spectrum and thermal properties from given force constants (7 atoms): 2 s on 4 vCPUs (AMD EPYC).", "phonopy, phonon density of states from given force constants (7 atoms): 1 s on 4 vCPUs (AMD EPYC).", "phonopy, phonon dispersion from given force constants (7 atoms): 1 s on 4 vCPUs (AMD EPYC).", "Together these used 4.6 vCPU-hours."]}}